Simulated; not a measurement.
{"formula": "Hf2V3Ga", "space_group": "R-3m", "property": "magnetic ground state among collinear orders", "method": {"name": "r²SCAN", "program": "dft", "known_error": "On metals of V to Ni other than oxides and halides in our tests, it told rightly whether a magnet has a net moment or is an antiferromagnet in 82 of 96, made strong magnets' net moments 14% too large on average, and gave moments to 13 of 22 that have no magnetic order. Its competing phases and elements may have used any of our builds. Put on one zero, their energies agreed within 0.13 meV per atom in nine of ten, but about one magnetic run in fifty ended in another state."}, "notes": ["The moments are spins alone, and a site's is that within a sphere whose radius is about 0.4 of its atom's shortest bond.", "The values with spin–orbit coupling rest on a further run, with no atom moved and the spins started along c. All the others leave it out.", "The polarisation is averaged over about 0.1 eV.", "Moments that are too large can reverse the polarisation's sign, as they do in iron.", "In our tests r²SCAN made most magnetic metals' net moments too large, a few by over half. A weak moment can be several times too large, and even a large one may not be real."], "caution": "Some of these results are doubtful; see the notes after them.", "structure": {"cell": {"a": 5.185, "c": 12.969}, "sites": [["Hf", "6c", 0, 0, 0.3753], ["V", "9d", 0.5, 0, 0.5], ["Ga", "3a", 0, 0, 0]], "relaxed_in": "r²SCAN", "starting_structure": "a calculated one from the Alexandria database"}, "values": {"magnetic_order": "ferrimagnetic", "kind_of_order_is_decided_in_this_method": true, "net_moment_μB_per_formula_unit": 1.41, "magnetisation_T": 0.16, "site_moments_μB": {"V": [1.23, -1.29]}, "spin_polarisation_at_fermi_level_percent": 1, "with_spin_orbit": {"sizes_of_spin_moments_μB": {"V": 1.24}, "net_spin_moment_μB_per_formula_unit": 1.34}, "without_it_on_the_same_k_points": {"sizes_of_spin_moments_μB": {"V": 1.25}, "net_spin_moment_μB_per_formula_unit": 1.38}, "list_of_orders": [{"order": "the ground state's order (spins opposed in 2/3 of the V–V pairs at 2.59 Å, 2/3 at 4.49 Å and 2/3 at 4.57 Å)", "energy_meV_per_magnetic_atom": -30}, {"order": "spins opposed in 2/3 of the V–V pairs at 2.59 Å, 2/3 at 4.49 Å and 1/3 at 4.57 Å", "energy_meV_per_magnetic_atom": -21}, {"order": "spins opposed in 2/3 of the V–V pairs at 2.59 Å, 1/3 at 4.49 Å and 2/3 at 4.57 Å", "energy_meV_per_magnetic_atom": -18.4}, {"order": "spins opposed in 2/3 of the V–V pairs at 2.59 Å, 1/3 at 4.49 Å and 1/3 at 4.57 Å", "energy_meV_per_magnetic_atom": -11.6}, {"order": "parallel spins", "energy_meV_per_magnetic_atom": 0}]}, "ground_state": {"method": "r²SCAN", "program": "dft", "energy_above_hull_meV_per_atom": 40}, "notes_on_the_results": {"notes": ["By their coarse meshes of k-points, the list's energies can be several meV off.", "Spins are opposed in 2/3 of the V–V pairs at 2.59 Å.", "This is the lowest state found from 16 collinear starts. The list's distances and energies, per V, are from rougher runs with fewer k-points, on one structure close to the final one. With the two compared states relaxed and with the full k-points, this state lies 30 meV per V below parallel spins.", "By our own fit to the orders' energies, the V–V pairs at 2.59 Å favour opposed spins, yet this order has 1/3 of them parallel. So a non-collinear order, which this search leaves out, is likely to be lower.", "Parallel spins gain 6.8 meV per V when they are relaxed from the opposed order's symmetrised structure and larger moments. The comparison of the orders is with that state.", "In its magnetic order, a distortion strains the crystal by up to 0.9%, which is averaged out in the structure that is given."]}}